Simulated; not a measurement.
{"formula": "SrAu3Ge", "space_group": "P4/nmm", "property": "electric field gradients and quadrupole couplings", "method": {"name": "r²SCAN", "program": "dft", "known_error": "These runs use's own PAW data, which differ from the ground state's."}, "notes": ["The gradients are for atoms at rest. Vzz is the tensor's principal value of largest size. A coupling is the size of eQVzz/h, for the isotope's tabulated quadrupole moment Q (Stone, IAEA, INDC(NDS)-0833, 2021). A site's number counts its element's sites in the structure's order.", "Spin–orbit coupling is left out, which can move the gradients at and beside Au. In our tests it moved some heavy elements' by next to nothing, and Bi's in Bi₂Se₃ by over half."], "caution": "Some of these results are doubtful; see the notes after them.", "values": {"sites": {"Sr": {"Vzz_1e21_V_per_m2": 1.29, "asymmetry": 0.0, "isotope": "87Sr", "quadrupole_coupling_size_MHz": 9.54, "highest_NQR_line_MHz": 1.59}, "Au1": {"Vzz_1e21_V_per_m2": -17.4, "asymmetry": 0.0, "Vzz_axis": "along c (towards a neighbouring Ge)", "isotope": "197Au", "quadrupole_coupling_size_MHz": 230, "highest_NQR_line_MHz": 115}, "Au2": {"Vzz_1e21_V_per_m2": -20.8, "asymmetry": 0.43, "Vzz_axis": "towards a neighbouring Ge", "isotope": "197Au", "quadrupole_coupling_size_MHz": 275, "highest_NQR_line_MHz": 142}, "Ge": {"Vzz_1e21_V_per_m2": 3.31, "asymmetry": 0.0, "isotope": "73Ge", "quadrupole_coupling_size_MHz": 15.7, "highest_NQR_line_MHz": 2.62}}}, "structure": {"origin_choice": 2, "cell": {"a": 6.306, "c": 5.568}, "sites": [["Sr", "2a", 0.75, 0.25, 0], ["Au", "2c", 0.25, 0.25, 0.1756], ["Au", "4e", 0, 0, 0.5], ["Ge", "2c", 0.25, 0.25, 0.7309]], "relaxed_in": "r²SCAN", "starting_structure": "a measured one from the Crystallography Open Database"}, "ground_state": {"method": "r²SCAN", "program": "dft", "energy_above_hull_meV_per_atom": 0, "magnetic_order": "none"}, "notes_on_the_results": {"notes": ["By Löwdin's projections in the DFT code, Au1's d orbitals hold 9.68 electrons, and dxy + dx²−y² − (dxz + dyz)/2 − dz² is +0.07, with z along the axis of Vzz; Au2's d orbitals hold 9.68 electrons, and dxy + dx²−y² − (dxz + dyz)/2 − dz² is +0.11, with z along the axis of Vzz. These counts move charge from anions to cations, so they compare only between sites with like neighbours, and to about 0.03 electron. A positive imbalance makes Vzz more positive, but uneven p orbitals, which aren't counted, often outweigh it.", "The gradient at Au1 and Au2 is less sure than the known error says. Those of linear gold(I) were 11 to 38% too small, and those of square-planar gold(III) up to 1.9 mm/s off, most of all where the measured one is near zero.", "At Sr and Ge, a coarser mesh of k-points may change the gradient by up to a quarter, or by 0.04 × 10²¹ V/m² where it is small."]}, "run_times": {"this_property": ["r²SCAN single point with electric field gradients (10 atoms, 1,764 k-points): 1.7 min on 4 vCPUs (Intel Xeon).", "r²SCAN single point with electric field gradients on a coarser k-mesh as a check (10 atoms, 784 k-points): 76 s on 4 vCPUs (Intel Xeon).", "r²SCAN single point (10 atoms, 384 k-points): 23 s on 4 vCPUs (AMD EPYC).", "Together these used 13 vCPU-minutes."]}}